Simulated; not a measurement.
{"formula": "BiCu3S3", "space_group": "P2_12_12_1", "property": "relaxed structure and ground state", "method": {"name": "rVV10", "program": "VASP 6.6.1", "in_general": "The crystal is relaxed with density functional theory in VASP, a plane-wave PAW code, using rVV10, a nonlocal van der Waals functional, with spin. DFT starts from a learned potential's guess (PET-MAD or PET-OMat) where that lies near the starting structure, and from the starting structure too where the guess goes far. A few collinear magnetic orders are tried wherever a moment survives, and the relaxation keeps the starting symmetry unless such an order lowers it. All this is at 0 K, for perfectly ordered crystals, without zero-point energy, spin–orbit coupling or a Hubbard U. VASP gives the energies, forces and stresses, and our own optimiser moves the atoms and the cell, with the stress corrected for the finite cutoff.", "caveats": ["Spin–orbit coupling, which is left out, may narrow or close this gap. In our tests on 266 insulators with bismuth, pooled over methods from PBE and r²SCAN to hybrids and G₀W₀, it took 0.45 eV off the gap in the median, and up to 1.7."]}, "structure": {"cell": {"a": 6.875, "b": 7.567, "c": 10.658}, "sites": [["Bi", "4a", 0.1344, 0.1725, 0.2621], ["Cu", "4a", 0.0337, 0.5462, 0.5502], ["Cu", "4a", 0.0786, 0.1933, 0.5995], ["Cu", "4a", 0.139, 0.3564, 0.9157], ["S", "4a", 0.0768, 0.8049, 0.4249], ["S", "4a", 0.0949, 0.821, 0.0672], ["S", "4a", 0.1112, 0.5581, 0.7559]], "relaxed_in": "rVV10", "starting_structure": "a measured one from the Crystallography Open Database", "before_relaxation": {"space_group": "P2_12_12_1", "cell": {"a": 6.716, "b": 7.723, "c": 10.395}, "sites": [["Bi", "4a", 0.1286, 0.1972, 0.256], ["Cu", "4a", 0.0263, 0.5573, 0.5356], ["Cu", "4a", 0.0784, 0.1904, 0.6047], ["Cu", "4a", 0.1376, 0.3518, 0.9017], ["S", "4a", 0.0862, 0.8214, 0.4305], ["S", "4a", 0.0922, 0.8177, 0.0633], ["S", "4a", 0.1092, 0.5542, 0.7462]]}}, "values": {"volume_Å3_per_atom": 19.8, "density_g_per_cm3": 5.94, "formation_energy_eV_per_atom": -0.238, "band_gap_eV": 0.67, "least_direct_gap_eV": 0.78, "magnetic_order": "none"}, "measured": ["Measured at an unlisted temperature: a = 6.716 Å, b = 7.723 Å and c = 10.395 Å (Kocman and Nuffield, Acta Crystallographica B, 1973; COD 9007578). The relaxed volume is 2.8% larger. In the measured cell, the relaxed fractional coordinates put every atom within 0.21 Å of its measured place."], "notes_on_the_results": {"notes": ["Relaxed BiCu₃S₃: space group P2_12_12_1, 28 atoms in the primitive cell, 19.80 Å³ per atom, 5.94 g/cm³", "Neighbours: Bi has 5 S (3 at 2.66 to 2.69 and 2 at 3.30 to 3.39 Å) [BiS₃ trigonal pyramid; 2 more S at 3.72 to 3.75 Å]. Cu1 and Cu3 have 3 S at 2.26 to 2.39 Å and 3 Cu at 2.66 to 2.96 Å. Cu2 has 3 S (1 at 2.26, 1 at 2.27 and 1 at 2.35 Å) and 2 Cu at 2.74 and 2.96 Å [CuS₃ trigonal plane]. S1 and S2 have 3 Cu at 2.27 to 2.39 Å and 2 Bi (1 at 2.66 and 1 at 3.30 to 3.39 Å). S3 has 3 Cu (2 at 2.26 and 1 at 2.29 Å) and 1 Bi at 2.69 Å. The shortest Bi–Cu distance is 3.54 Å.", "DFT ends in this structure from the starting structure. From a learned potential's guess it ends with 8 of the 28 atoms over 0.15 Å from their places here, by up to 0.20 Å for Cu. That is 17 meV lower for all 28 atoms together.", "Formation energy: −0.238 eV per atom, from rhombohedral Bi (space group R-3m), fcc Cu (space group Fm-3m) and orthorhombic S₈ (space group Fddd).", "Magnetism: no moments survive from a start with parallel spins.", "Band gap (rVV10): 0.67 eV, indirect, from a point near k = (0, 0.12, 0) to a point near k = (0.5, 0.15, 0.5). The least direct gap is 0.78 eV, at a point near k = (0, 0.17, 0). Spin–orbit coupling, which is left out, may narrow or close this gap. In our tests on 266 insulators with bismuth, pooled over methods from PBE and r²SCAN to hybrids and G₀W₀, it took 0.45 eV off the gap in the median, and up to 1.7. Here k is in the reciprocal axes of the conventional cell."]}, "run_times": {"this_calculation": ["The learned potential PET-MAD, first guess at the structure, which DFT may not use (28 atoms): 15 s on 4 vCPUs (Intel Xeon).", "VASP, rVV10 single point, 7 runs (28 atoms): from 2.1 min (12 k-points, spin-polarised, light settings) to 6.2 min (64 k-points) on 32 vCPUs, summing to 27 min.", "The learned potential PET-OMat, finite-difference Hessian to precondition DFT's relaxation, 3 runs (28 atoms): 13 to 17 s each on 4 vCPUs (AMD EPYC), summing to 46 s.", "VASP, rVV10 relaxation, 3 runs (28 atoms): from 5.8 min (24 k-points, 3 steps) to 21 min (24 k-points, 7 steps) on 32 vCPUs, summing to 36 min.", "VASP, rVV10 single point with band energies (28 atoms, 36 k-points, bands at 102 k-points): 12 min on 32 vCPUs (AMD EPYC).", "Together these used 40 vCPU-hours."]}}